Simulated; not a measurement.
{"formula": "WNi6Zn", "space_group": "P4/mmm", "property": "relaxed structure and formation energy", "method": {"name": "r²SCAN", "program": "dft", "known_error": "On alloys and other crystals with few anions or none in our tests, it missed measured formation enthalpies by 0.05 eV per atom and volumes by 1.5% on average. Its competing phases and elements may have used one too. Put on one zero, their energies agreed within 0.13 meV per atom in nine of ten, but about one magnetic run in fifty ended in another state."}, "notes": ["A learned potential took the relaxation's first steps, and DFT finished it. No distortion of lower symmetry was looked for, except any that an order of spins or orbitals brings, so the crystal may be unstable against one.", "The values with spin–orbit coupling rest on a further run, with no atom moved. All the others leave it out.", "The hull is built from a list of measured and predicted phases of these elements, in the same method. Most of those were relaxed by a learned potential and then loosely by DFT, which in a few left the potential's cell as it was.", "In our tests the cohesive energies of 22 transition metals missed by 0.4 eV per atom on average, and a compound carries its elements' errors in proportion.", "The states at the Fermi level are averaged over about 0.1 eV.", "A label such as Ni1 counts that element's sites, in the structure's order.", "The formation energy is relative to bcc W, ferromagnetic fcc Ni and hcp Zn.", "Our list of phases has no other structure of this formula, so none was compared."], "structure": {"cell": {"a": 3.574, "c": 7.056}, "sites": [["W", "1a", 0, 0, 0], ["Ni", "1c", 0.5, 0.5, 0], ["Ni", "1d", 0.5, 0.5, 0.5], ["Ni", "4i", 0, 0.5, 0.2481], ["Zn", "1b", 0, 0, 0.5]], "relaxed_in": "r²SCAN", "before_relaxation": {"source": "a calculated one from the Open Quantum Materials Database", "space_group": "P4/mmm", "cell": {"a": 3.608, "c": 7.145}, "sites": [["W", "1a", 0, 0, 0], ["Ni", "1c", 0.5, 0.5, 0], ["Ni", "1d", 0.5, 0.5, 0.5], ["Ni", "4i", 0, 0.5, 0.2473], ["Zn", "1b", 0, 0, 0.5]]}}, "values": {"formation_energy_eV_per_atom": -0.126, "energy_above_hull_meV_per_atom": 0, "cohesive_energy_eV_per_atom": 4.8, "band_gap_eV": 0.0, "states_at_fermi_level_per_eV_per_atom": 0.14, "unenhanced_sommerfeld_coefficient_mJ_per_K2_per_mol_of_atoms": 0.34, "density_g_per_cm3": 11.08, "volume_Å3_per_atom": 11.27, "magnetic_order": "none", "formation_energy_with_spin_orbit_eV_per_atom": -0.123, "band_gap_with_spin_orbit_eV": 0.0, "states_at_fermi_level_with_spin_orbit_per_eV_per_atom": 0.15, "dimensions_of_bonding": 3, "is_polar": false, "nearest_neighbours_Å": {"Ni–Ni": 2.5, "W–Ni": 2.5, "Ni–Zn": 2.52}, "neighbours": {"W": "12 Ni (8 at 2.50 and 4 at 2.53 Å) [cuboctahedron]", "Ni1": "8 Ni at 2.50 Å and 4 W at 2.53 Å [cuboctahedron]", "Ni2": "8 Ni at 2.52 Å and 4 Zn at 2.53 Å [cuboctahedron]", "Ni3": "2 W at 2.50 Å, 8 Ni (2 at 2.50, 2 at 2.52 and 4 at 2.53 Å) and 2 Zn at 2.52 Å [cuboctahedron]", "Zn": "12 Ni (8 at 2.52 and 4 at 2.53 Å) [cuboctahedron]"}, "shortest_distances_of_other_pairs_Å": {"W–Zn": 3.53, "W–W": 3.57, "Zn–Zn": 3.57}, "lowest_mixture_of_other_formulas": [{"formula": "WNi9Zn2", "space_group": "P4/mmm", "share_of_atoms": 0.75, "formation_energy_eV_per_atom": -0.119, "structure_is_from": "Alexandria"}, {"formula": "WNi3", "space_group": "Pmmn", "share_of_atoms": 0.25, "formation_energy_eV_per_atom": -0.068, "structure_is_by_analogy": true}], "energy_above_that_mixture_meV_per_atom": -20}, "notes_on_the_results": {"notes": ["The relaxed crystal is itself among the listed phases, one from OQMD.", "No lower state came from starting with parallel or opposed spins.", "Its electrons could fill whole bands, but these overlap the next by at least 1.36 eV."]}, "run_times": {"relaxation_and_ground_state": ["The learned potential PET-OMat, first guess at the structure, which DFT may not use (8 atoms): 11 s on 4 vCPUs (AMD EPYC).", "r²SCAN single point, 12 runs: from 8 s (8 atoms, 400 k-points, light settings) to 26 s (16 atoms, 192 k-points, spin-polarised, light settings) on 4 vCPUs (AMD EPYC), summing to 3.2 min.", "r²SCAN single point (16 atoms, 250 k-points, spin-polarised, light settings): 16 s on 16 vCPUs (AMD EPYC).", "r²SCAN relaxation (8 atoms, 432 k-points, 6 steps): 23 s on 4 vCPUs (AMD EPYC).", "r²SCAN single point with band energies (8 atoms, 486 k-points, bands at 234 k-points): 26 s on 4 vCPUs (AMD EPYC).", "r²SCAN single point with density of states (8 atoms, 216 k-points, 1,728-point k-mesh for the density of states): 19 s on 4 vCPUs (AMD EPYC).", "r²SCAN+SOC single point with density of states (8 atoms, 216 k-points, 1,728-point k-mesh for the density of states): 23 s on 16 vCPUs (AMD EPYC).", "Together these used 29 vCPU-minutes."]}}